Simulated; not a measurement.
{"formula": "NbMn4Ru", "space_group": "F-43m", "property": "Bader charges", "method": {"name": "r²SCAN, with Bader's analysis of the density", "program": "our DFT code", "known_error": "In our tests on over 100 crystals, our DFT code's and VASP's mean charges of an element differed by 0.01 e in the median, and by about 0.3 e at most, in perchlorates, where our DFT code's match a calculation with all the electrons."}, "notes": ["A Bader charge is not an oxidation state: in a salt it's usually smaller, and in an alloy it also counts how the atoms share the space.", "Our own script averages the atoms' charges, and gives any maximum of the density on a bond between two like atoms of a non-metal or metalloid to those atoms.", "Electrons between the atoms, as in an electride, count as an atom's unless the density has a maximum there.", "The remaining notes are on the crystal's structure and ground state.", "r²SCAN can give a metal moments that are too large, or that the real one lacks, and can choose the wrong order."], "caution": "The crystal's structure or ground state is in some doubt; see the notes after the results.", "structure": {"cell": {"a": 6.843}, "sites": [["Nb", "4a", 0, 0, 0], ["Mn", "16e", 0.6246, 0.6246, 0.6246], ["Ru", "4c", 0.25, 0.25, 0.25]], "relaxed_in": "r²SCAN", "starting_structure": "a calculated one from the Alexandria database"}, "values": {"mean_charges_e": {"Nb": 1.03, "Mn": -0.05, "Ru": -0.82}, "mean_basin_volumes_Å3": {"Nb": 14.2, "Mn": 11.9, "Ru": 18.3}}, "ground_state": {"method": "r²SCAN", "program": "our DFT code", "energy_above_hull_meV_per_atom": 150, "magnetic_order": "antiferromagnetic"}, "notes_on_the_results": {"notes": ["The remaining notes are on the crystal's structure and ground state.", "Another structure of this formula, one from our own calculations in space group P-6m2, lies 28 meV per atom below the crystal.", "In its magnetic order, a distortion strains the crystal by up to 2.1%, which is averaged out in the structure that is given."]}, "run_times": {"this_property": ["Our DFT code, r²SCAN single point with Bader charges (6 atoms, 10×10×10 k-mesh, spin-polarised): 2.7 min on 4 vCPUs (AMD EPYC)."]}}